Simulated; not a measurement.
{"step": "AlH3F* → AlH2F* + H*", "face": "RhAl(110)", "about": "Part of a network of reactions for the thermal atomic layer deposition of RhAl on itself. The slab was cut from the crystal at rev-vdW-DF2's lattice (a = 2.990 Å), and is 6.4 Å thick, with its lowest 50% of atoms held and Al and Rh outermost. In rev-vdW-DF2 it had the lowest surface energy of 8 endings of 5 low-index faces that aren't polar, each in its smallest cell, at chemical potentials midway between those of the film's equilibria with its two neighbouring solids. In rev-vdW-DF2's tests of this slab with Cl, CO and an adatom, a finer k-mesh than the energies' moved an energy of adsorption by up to 0.04 eV (2.3%), a wider cell (where the site was the same) by 0.009 eV (0.5%), and more held layers by 0.06 eV (3.7%), where the percentages are of those energies' mean size.", "method": "Plane-wave PAW DFT in our DFT code. rev-vdW-DF2 made the structures and vibrations, from starts that learned potentials proposed, and r²SCAN+rVV10, optB88-vdW and RPBE are single points on those structures. optB88-vdW is close kin to rev-vdW-DF2, so their agreement shows little, and RPBE has no dispersion, so it binds large fragments too weakly. A star marks what is adsorbed. Each fragment is alone in its cell on a clean face, where a film that grows is crowded and rough. Energies are electronic, with no zero-point energy unless they say so. The slab is Al32Rh32, with its lowest 32 atoms held, in a cell of 1.01 nm² by 22.5 Å, with a dipole correction. Its k-mesh is 2×2 shifted for structures and 3×3 for energies, which are extrapolated from a Gaussian smearing of 0.2 eV. Each energy had a search for lower electronic states. rev-vdW-DF2's also tested for a magnet, and the other methods have spin only where it found one. Wavenumbers are with the slab held still, so by the reduced mass the stretch of a bond to one of its atoms is too low, by up to about half where that atom is much the lighter. Reactants and products are each at their lowest found, and apart, from runs that aren't among those timed here. Atoms count as bonded within 1.22 times the sum of their covalent radii plus 0.1 Å, and hollows of different stacking aren't told apart.", "search": "The learned potential PET-MAD began 18 scans and 40 guesses with the bonds half made, and refined the lowest, which it also tried at 24 other places. Another learned potential climbed from 32 copies of the lowest tops. DFT tried 2 of the lowest paths, and a lower one may exist. Moves between sites and conformers are taken to be faster than the step. One calculator jumped between all these structures, which is the likely cause of any warning on its trajectory's energy.", "known_errors": ["Against 15 barriers of small molecules on Ru, Rh, Ir and NiAl, derived from measurements (three are those of functionals that match molecular beams, one of them RPBE), the mean absolute error was 0.41 eV (46% of the mean size) in rev-vdW-DF2, 0.50 (55%) in r²SCAN+rVV10, 0.35 (39%) in optB88-vdW and 0.16 (18%) in RPBE. On average rev-vdW-DF2 put the 7 from the gas 0.56 eV (77%) too low, the 5 splittings on the surface 0.29 eV (31%) too low and the 3 recombinations 0.28 eV (22%) too high. In rev-vdW-DF2, 29 differences between them of over 0.2 eV (0.87 on average) were 58% off, and 86% had the right sign. So rev-vdW-DF2 missed our pass mark (0.2 eV and 25%, with differences under 50% off and 85% right in sign). RPBE met it. Trends between faces are barely tested. No measured case had a halogen, a precursor or a large ligand, or was on Mo or a silicide.", "In all 26 whole reactions that were checked against tabulated enthalpies (of metal halides, carbonyls and RuO₄), all four methods put the way from the gaseous precursor to the film too far uphill, by a mean 1.6 to 1.9 eV a molecule (47% to 57% of the mean size). Their spread doesn't show this error, and how it's shared among the steps is unknown.", "A random 162 steps were searched again on PET-MAD alone, about three times as hard and from another seed. In rev-vdW-DF2 its top was over 0.1 eV lower (about 14% of a typical barrier) in 24, and that much higher in 11. Only 10 of the lower ones were converged saddles that lead to the products, and those were at most 0.5 eV lower.", "As a test of the program alone, VASP made r²SCAN+rVV10 single points on the same structures for 1099 steps of smaller fragments without spin. Its barriers differed from our DFT code's by a mean 0.004 eV (0.6% of their mean size), and by at most 0.03."], "outcome": "The top is a saddle that was converged on DFT's forces, with a negative curvature along its mode. DFT relaxations from its two sides gave the structures before and after it. Those could stop at 0.05 eV/Å, so either may be a shelf and no true minimum.", "top_above_the_reactants_eV": {"rev-vdW-DF2": 0.06, "r²SCAN+rVV10": 0.07, "optB88-vdW": 0.07, "RPBE": 0.07, "range": "0.01 eV, of values near zero (0.01 eV without RPBE)"}, "reaction_energy_eV": {"rev-vdW-DF2": -0.31, "r²SCAN+rVV10": -0.4, "optB88-vdW": -0.17, "RPBE": -0.4, "range": "0.23 eV, 72% of their mean size (0.23 eV without RPBE)", "signs": "agree"}, "rates": {"about": "By transition-state theory, at kT/h over the highest in free energy of the top and the two sides, with no tunnelling, diffusion or count of equivalent paths. Where two fragments meet, a constant is per site, and is to be multiplied by both coverages. The adsorbate's atoms vibrate harmonically on a rigid slab, with imaginary modes and those under 50 cm⁻¹ raised to that, which understates the entropy of what is loosely bound.", "°C": [200, 300, 400], "forward": {"rev-vdW-DF2_zero_point_change_to_the_top_eV": -0.05, "rev-vdW-DF2_prefactor_over_the_top_at_300_°C_per_s": "8.2e+12", "log10_rate_constant_per_s": {"rev-vdW-DF2": [12.7, 12.8, 12.9], "r²SCAN+rVV10": [12.6, 12.7, 12.8], "optB88-vdW": [12.6, 12.7, 12.8], "RPBE": [12.6, 12.7, 12.8], "range": [0.1, 0.1, 0.1], "range_without_RPBE": [0.1, 0.1, 0.1]}}, "backward": {"rev-vdW-DF2_zero_point_change_to_the_top_eV": 0.02, "rev-vdW-DF2_prefactor_over_the_top_at_300_°C_per_s": "9.3e+11", "log10_rate_constant_per_s": {"rev-vdW-DF2": [7.8, 8.5, 9.0], "r²SCAN+rVV10": [6.8, 7.7, 8.4], "optB88-vdW": [9.1, 9.6, 10.0], "RPBE": [6.7, 7.6, 8.3], "range": [2.4, 2.0, 1.7], "range_without_RPBE": [2.3, 1.9, 1.6]}}}, "in_rev-vdW-DF2": {"apart": {"AlH3F*": "Al to 2 Al and 2 Rh; F to 1 Al; H to 1 Rh (×2)", "AlH2F*": "Al to 2 Al and 2 Rh; H to 1 Rh (×2)", "H*": "H to 1 Al and 2 Rh"}, "along_the_path": {"before": {"eV_against_the_top_on_the_structures_mesh": -0.06, "parting_Al1–H3_Å": 1.97, "bonded": "Al to 2 Al and 2 Rh; F to 1 Al; H to 1 Rh (×2)"}, "top": {"eV_against_the_top_on_the_structures_mesh": 0.0, "parting_Al1–H3_Å": 2.6, "bonded": "Al to 2 Al and 2 Rh; F to 1 Al; H to 1 Rh (×2)"}, "after": {"eV_against_the_top_on_the_structures_mesh": -0.04, "parting_Al1–H3_Å": 3.04, "bonded": "Al to 2 Al and 2 Rh; F to 1 Al; H to 2 Rh; H to 1 Rh"}}, "at_the_top": {"bonds_to_the_slab_Å": {"Al1–Rh(s)": [2.52, 2.56], "Al1–Al(s)": [2.78, 3.06], "F2–Al(s)": [1.91], "H3–Rh(s)": [1.68], "H5–Rh(s)": [1.65]}, "own_bonds_Å": {"Al1–F2": 1.82, "Al1–H4": 1.58, "Al1–H5": 1.96}, "bader_charge_e": -0.12, "bader_charges_e": {"Al1": 2.14, "F2": -0.95, "H3": -0.28, "H4": -0.69, "H5": -0.33}, "work_function_eV": {"clean": 5.05, "with_it": 5.17}, "d_band_centre_of_the_bonded_atoms_when_clean_eV": -1.61, "largest_move_of_a_slab_atom_Å": 0.2, "wavenumbers_cm-1": "332i 143 155 185 255 308 330 406 488 505 574 744 1584 1716 1910", "structure_Å": "Al1 0.00 0.00 1.97; F2 1.48 -1.06 2.05; H3 1.70 1.81 1.17; H4 -0.44 0.47 3.41; H5 -1.18 -1.52 1.57; Al(s) -1.92 1.28 -0.04; Al(s) 1.69 -1.27 0.16; Rh(s) -1.04 -1.19 -0.04; Rh(s) 0.70 1.29 -0.07"}}, "run_times": ["a search for a fragment's poses with the learned potential PET-MAD (69 atoms): 166 s on 16 vCPUs (AMD EPYC).", "a search for a step's saddles with the learned potential PET-MAD (69 atoms): 223 s on 16 vCPUs (AMD EPYC).", "rev-vdW-DF2 search for a saddle and its ends in our DFT code, with the learned potential PET-MAD choosing the steps (69 atoms): 578 s on 16 vCPUs (Intel Xeon).", "rev-vdW-DF2 relaxation of a slab in our DFT code (64 atoms): 21 s on 16 vCPUs (AMD EPYC).", "rev-vdW-DF2 single point on a slab in our DFT code, with a search for lower electronic states, 3 runs (64 to 69 atoms): 12 to 139 s each on 16 vCPUs (AMD EPYC).", "r²SCAN+rVV10 single point on a slab in our DFT code, with a search for lower electronic states, 2 runs (64 to 69 atoms): 55 to 144 s each on 16 vCPUs (AMD EPYC, Intel Xeon).", "optB88-vdW single point on a slab in our DFT code, with a search for lower electronic states, 2 runs (64 to 69 atoms): 19 to 37 s each on 16 vCPUs (AMD EPYC).", "RPBE single point on a slab in our DFT code, with a search for lower electronic states, 2 runs (64 to 69 atoms): 16 to 51 s each on 16 vCPUs (AMD EPYC, Intel Xeon).", "searches for saddles and their ends with a learned potential, and not DFT (69 atoms): 16 s on one shared H100.", "rev-vdW-DF2 force constants of an adsorbate by finite differences in our DFT code (69 atoms): 327 s on 16 vCPUs (Intel Xeon)."]}